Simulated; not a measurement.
{"formula": "Na2Pb2InBr7", "space_group": "Imm2", "property": "band gap", "method": {"name": "HSE06, without phonons or spin–orbit coupling, but for the values that name the coupling", "program": "dft", "known_error": "In our tests on ten halides of Tl or Pb, HSE06 without spin–orbit coupling missed the measured gap by 0.3 eV on average, either way."}, "notes": ["The change that spin–orbit coupling makes to the gap is from HSE06 made self-consistent with it.", "In our tests on five halides of Tl or Pb, HSE06's gap with the coupling was 0.4 to 1.0 eV narrower than the measured one.", "Coordinates of k are in the reciprocal axes of the conventional cell."], "structure": {"cell": {"a": 5.961, "b": 23.471, "c": 5.935}, "sites": [["Na", "4d", 0, 0.2479, 0], ["Pb", "4d", 0, 0.3751, 0.4898], ["In", "2a", 0, 0, 0.312], ["Br", "2b", 0, 0.5, 0.5661], ["Br", "4d", 0, 0.1167, 0.0061], ["Br", "4d", 0, 0.2475, 0.4999], ["Br", "4d", 0, 0.3732, 0.9922]], "relaxed_in": "r²SCAN+rVV10", "starting_structure": "a calculated one from the Alexandria database"}, "values": {"band_gap_eV": 2.67, "gap_type": "direct", "valence_top_at": "zone-boundary point k = (0.5, 0.5, 0.5)", "conduction_bottom_at": "zone-boundary point k = (0.5, 0.5, 0.5)", "least_direct_gap_eV": 2.67, "band_gap_with_spin_orbit_eV": 1.7, "least_direct_gap_with_spin_orbit_eV": 1.7}, "ground_state": {"method": "r²SCAN+rVV10", "program": "dft", "energy_above_hull_meV_per_atom": 73, "band_gap_eV": 2.38, "band_gap_with_spin_orbit_eV": 1.44, "magnetic_order": "none"}, "notes_on_the_results": {"notes": ["The conduction bands are as low at the zone-boundary point k = (0.5, 0, 0.5), to within 0.01 eV."]}, "run_times": {"this_property": ["HSE06 single point with band energies, 2 runs (12 atoms): 20 s (9 k-points, bands at 3 k-points) and 36 s (25 k-points, bands at 2 k-points) on 16 vCPUs (Intel Xeon).", "HSE06+SOC single point with band energies (12 atoms, 9 k-points, bands at 3 k-points): 6.6 min on 16 vCPUs (Intel Xeon).", "Together these used 2.0 vCPU-hours."]}}